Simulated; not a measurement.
{"formula": "Sc6IrAl3", "space_group": "P2_1/m", "property": "magnetic moments under pressure", "method": {"name": "r²SCAN, from cells of slightly less and more volume with the shape and atoms relaxed, at 0 K", "program": "dft", "known_error": "In our tests of r²SCAN on three strongly magnetic metals, the net moment's fall with pressure was within 12% of the measured one in two of them, but three times too small in YFe₂, and in 29 crystals whose d ln m/d ln V was 1 or more, another meta-GGA found no magnetic order in half, and typically differed by a factor of two in the rest."}, "notes": ["The values leave out spin–orbit coupling."], "caution": "The crystal's structure or ground state is in some doubt; see the notes after the results.", "values": {"log_moment_slope_with_log_volume": 0.04, "hydrostatic_bulk_modulus_GPa": 82.8}, "structure": {"cell": {"a": 8.307, "b": 4.797, "c": 10.474, "beta": 108.87}, "sites": [["Sc", "2e", 0.0405, 0.25, 0.4179], ["Sc", "2e", 0.2665, 0.25, 0.0035], ["Sc", "2e", 0.3652, 0.25, 0.3363], ["Sc", "2e", 0.4006, 0.25, 0.6368], ["Sc", "2e", 0.6522, 0.25, 0.1879], ["Sc", "2e", 0.8252, 0.25, 0.8338], ["Ir", "2e", 0.5433, 0.25, 0.9075], ["Al", "2e", 0.0997, 0.25, 0.7163], ["Al", "2e", 0.7295, 0.25, 0.5272], ["Al", "2e", 0.9764, 0.25, 0.1246]], "relaxed_in": "r²SCAN", "starting_structure": "a calculated one from the Alexandria database"}, "ground_state": {"method": "r²SCAN", "program": "dft", "energy_above_hull_meV_per_atom": 47, "magnetic_order": "antiferromagnetic", "kind_of_order_is_decided_in_this_method": false}, "notes_on_the_results": {"notes": ["With 2% less and more volume (steps of 0.02 in ln V), and the shape and atoms relaxed, in the same magnetic order, the pressure changes by +1.72 and −1.59 GPa, which is a bulk modulus of 82.8 GPa. Each 1% of volume changes a by 0.37%, b by 0.27% and c by 0.36%, and the angles too.", "The integral of the spin density's size, which is 0.16 μB per atom, changes by +0.10% when squeezed and by +0.25% when stretched, so d ln m/d ln V is 0.04.", "The remaining notes are on the crystal's structure and ground state.", "The magnetic order is undecided, since the lowest states are too close to rank with confidence. DFT often gives a metal weak moments that the real one lacks, so this one's may not be real."]}, "run_times": {"this_property": ["r²SCAN relaxation in a fixed cell, 7 runs (40 atoms, 120 k-points, spin-polarised): from 3.1 min (4 steps) to 10 min (5 steps) on 16 vCPUs, summing to 47 min."]}}